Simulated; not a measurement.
{"formula": "Ca3Mg5Si8O24", "space_group": "P1", "property": "effective masses", "method": {"name": "r²SCAN without spin–orbit coupling or phonons, as the bare bands' conductivity masses, averaged over each edge's carriers at 300 K", "program": "The DFT code and BoltzTraP2 26.3.1", "known_error": "We have no test on bands as narrow as its holes', whose masses depend strongly on the functional, and whose real carriers often hop as small polarons, while in our tests the electrons' masses of 12 semiconductors were 8% off HSE06's."}, "notes": ["A carrier's mass is the harmonic mean over directions.", "The distance to the next band is the least at one k-point, among the states within 0.1 eV of the edge.", "A density-of-states mass gives the effective density of states at 300 K, and can lie under the conductivity mass where a band isn't parabolic.", "Values are capped at 50 mₑ. A heavier mass is only rough, and the interpolation's noise can make it far too light.", "The calculated cell is nearly 2 copies of a smaller one. That folds the bands, so the next band can be the same one, brought from another wavevector.", "The remaining notes are on the crystal's structure and ground state.", "The gap in r²SCAN is typically 20 to 30% too narrow, by our tests."], "structure": {"cell": {"a": 5.255, "b": 6.596, "c": 13.125, "alpha": 90.36, "beta": 100.84, "gamma": 102.18}, "sites": [["Ca", "1a", 0, 0, 0], ["Ca", "1a", 0.2029, 0.396, 0.7029], ["Ca", "1a", 0.5051, 0.9951, 0.5027], ["Mg", "1a", 0.3101, 0.6069, 0.3027], ["Mg", "1a", 0.3942, 0.7872, 0.8988], ["Mg", "1a", 0.7275, 0.4433, 0.2218], ["Mg", "1a", 0.8037, 0.6051, 0.8077], ["Mg", "1a", 0.9042, 0.795, 0.3968], ["Si", "1a", 0.0453, 0.4956, 0.0437], ["Si", "1a", 0.14, 0.8887, 0.6613], ["Si", "1a", 0.2507, 0.0821, 0.2498], ["Si", "1a", 0.4592, 0.3154, 0.9495], ["Si", "1a", 0.5623, 0.5049, 0.5402], ["Si", "1a", 0.6521, 0.8941, 0.1589], ["Si", "1a", 0.7329, 0.0763, 0.7542], ["Si", "1a", 0.968, 0.3162, 0.4473], ["O", "1a", 0.0549, 0.5661, 0.1619], ["O", "1a", 0.0579, 0.6678, 0.9576], ["O", "1a", 0.1139, 0.8055, 0.5447], ["O", "1a", 0.1394, 0.724, 0.7503], ["O", "1a", 0.2394, 0.91, 0.3367], ["O", "1a", 0.2721, 0.3289, 0.5154], ["O", "1a", 0.2771, 0.3613, 0.0363], ["O", "1a", 0.3285, 0.0842, 0.9046], ["O", "1a", 0.4014, 0.3174, 0.2841], ["O", "1a", 0.4103, 0.0166, 0.1612], ["O", "1a", 0.4307, 0.0643, 0.683], ["O", "1a", 0.4685, 0.4935, 0.8664], ["O", "1a", 0.5625, 0.6681, 0.4502], ["O", "1a", 0.5871, 0.5876, 0.6562], ["O", "1a", 0.6243, 0.8076, 0.0436], ["O", "1a", 0.6482, 0.7238, 0.2472], ["O", "1a", 0.7256, 0.8983, 0.8363], ["O", "1a", 0.7607, 0.3194, 0.0158], ["O", "1a", 0.789, 0.3646, 0.5343], ["O", "1a", 0.8382, 0.0837, 0.4072], ["O", "1a", 0.8616, 0.3096, 0.7944], ["O", "1a", 0.914, 0.0304, 0.6663], ["O", "1a", 0.9418, 0.0685, 0.1851], ["O", "1a", 0.976, 0.4917, 0.3625]], "relaxed_in": "r²SCAN", "starting_structure": "a calculated one from the Materials Project"}, "values": {"electron_mass_mₑ": 0.5, "electron_masses_by_direction_mₑ": {"at 12° from a": 0.46, "at 10° from the normal to the ac plane": 0.49, "at 4° from c": 0.55}, "electron_density_of_states_mass_mₑ": 0.49, "effective_density_of_conduction_states_at_300_K_per_cm3": 8.5e+18, "distance_to_the_next_conduction_band_eV": 1.05, "hole_mass_mₑ": 9.3, "hole_masses_by_direction_mₑ": {"at 7° from a": 3.7, "at 22° from the normal to the ac plane": 30, "at 18° from the normal to the ab plane": "over 50"}, "hole_density_of_states_mass_mₑ": 8.1, "effective_density_of_valence_states_at_300_K_per_cm3": 5.8e+20, "distance_to_the_next_valence_band_eV": 0.08}, "ground_state": {"method": "r²SCAN", "program": "dft", "energy_above_hull_meV_per_atom": 9, "magnetic_order": "none"}, "notes_on_the_results": {"notes": ["Holes: 3.68 mₑ at 7° from a, 30.2 at 22° from the normal to the ac plane and 57 at 18° from the normal to the ab plane, with a harmonic mean of 9.31. Their density-of-states mass, with all bands and valleys, is 8.07 mₑ. At the edge's own wavevector, the next band lies 0.16 eV lower. Among the states within 0.1 eV of the edge, that vertical distance falls to about 0.08 eV."]}, "run_times": {"this_property": ["r²SCAN single point with band energies, 6 runs (40 atoms, 24 k-points): from 12 s (bands at 1 k-point) to 2.4 min (bands at 320 k-points) on 16 vCPUs (AMD EPYC), summing to 8.3 min.", "BoltzTraP2, band interpolation and Boltzmann transport (40 atoms, 8 bands, 446 irreducible k-points): 10 s on 4 vCPUs (AMD EPYC).", "Together these used 2.2 vCPU-hours."]}}